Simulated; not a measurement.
{"formula": "CsNpF5", "space_group": "C2/c", "property": "relaxed structure and formation energy", "method": {"name": "r²SCAN+U (U = 1 eV on Np)", "program": "dft", "known_error": "On 18 oxides and halides of Np and Pu in our tests, each left out of the fit of its elements' energies, it missed measured formation enthalpies by 0.04 eV per atom on average, but, partly against estimated enthalpies, it put some halides 0.05 to 0.27 too low."}, "notes": ["The values with spin–orbit coupling rest on a further run, with no atom moved and the spins started along c. All the others leave it out.", "The hull is built from a list of measured and predicted phases of these elements, in the same method. Most of those were relaxed by a learned potential and then loosely by DFT, which in a few left the potential's cell as it was.", "The energies of the metals with a U, and of O₂, F₂ and Cl₂, each have a shift that is fitted to measured formation enthalpies.", "In our tests on halides, partly against estimated enthalpies, the method favoured trivalent Np too much, by up to 0.25 eV per atom, which bears on the energy above the hull.", "A label such as F1 counts that element's sites, in the structure's order.", "The formation energy is relative to bcc Cs, Np's fitted energy and F₂'s fitted energy.", "The moments on neptunium are the spins alone, without the orbital moment, which opposes the spin and is usually as large or larger. The real moments on neptunium, and their order, may be quite different, or they may vanish.", "Neptunium has no stable isotope, so this crystal is radioactive.", "The formation energy isn't corrected for spin–orbit coupling.", "In our tests on NpO₂ and PuO₂, the gap in r²SCAN+U was 0.9 to 1.4 eV too narrow (against the measured gaps in McCleskey et al., J. Appl. Phys. 113, 013515, 2013).", "With spin–orbit coupling a gap in r²SCAN+U is usually too narrow, so it needn't be nearer the real one than the gap without.", "r²SCAN+U can choose the wrong magnetic order, or give one to a crystal that really has none."], "caution": "Some of these results are doubtful; see the notes after them.", "values": {"formation_energy_eV_per_atom": -3.676, "energy_above_hull_meV_per_atom": 71, "band_gap_eV": 2.81, "gap_is_direct": true, "least_direct_gap_eV": 2.81, "density_g_per_cm3": 4.04, "volume_Å3_per_atom": 27.3, "magnetic_order": "antiferromagnetic", "kind_of_order_is_decided_in_this_method": true, "net_moment_μB_per_formula_unit": 0.0, "band_gap_with_spin_orbit_eV": 2.69, "dimensions_of_bonding": 3, "is_polar": false, "nearest_neighbours_Å": {"Np–F": 2.11, "Cs–F": 2.95}, "neighbours": {"Cs": "6 F (2 at 2.95, 2 at 3.02 and 2 at 3.06 Å) [CsF₆ octahedron, angles 83 to 104°; 1 more F at 3.81 Å]", "Np": "6 F (2 at 2.11, 2 at 2.15 and 2 at 2.29 Å) [NpF₆ octahedron]", "F1": "2 Np at 2.29 Å (170° apart)", "F2": "1 Np at 2.15 Å and 2 Cs at 3.02 and 3.06 Å", "F3": "1 Np at 2.11 Å and 1 Cs at 2.95 Å"}, "lowest_mixture_of_other_formulas": [{"formula": "Cs2NpF6", "space_group": "P-3m1", "share_of_atoms": 0.514, "formation_energy_eV_per_atom": -3.6, "structure_is_from": "OQMD"}, {"formula": "CsNp3F13", "space_group": "Pmc2_1", "share_of_atoms": 0.486, "formation_energy_eV_per_atom": -3.895, "structure_is_by_analogy": true}], "energy_above_that_mixture_meV_per_atom": 67}, "structure": {"cell": {"a": 11.09, "b": 8.295, "c": 9.112, "beta": 114.23}, "sites": [["Cs", "4e", 0, 0.4845, 0.25], ["Np", "4a", 0, 0, 0], ["F", "4e", 0, 0.0245, 0.25], ["F", "8f", 0.0018, 0.2582, 0.9858], ["F", "8f", 0.2089, 0.0028, 0.6044]], "relaxed_in": "r²SCAN+U (U = 1 eV on Np)", "before_relaxation": {"source": "a calculated one from the Alexandria database", "space_group": "C2/c", "cell": {"a": 10.831, "b": 8.259, "c": 9.134, "beta": 111.46}, "sites": [["Cs", "4e", 0, 0.4795, 0.25], ["Np", "4a", 0, 0, 0], ["F", "4e", 0, 0.0316, 0.25], ["F", "8f", 0.0078, 0.2582, 0.9835], ["F", "8f", 0.2088, 0.011, 0.5929]]}}, "notes_on_the_results": {"notes": ["DFT reaches this structure both by itself and after a learned potential has taken the relaxation's first steps. No distortion of lower symmetry was looked for, except any that an order of spins or orbitals brings, so the crystal may be unstable against one.", "Through its 6 F, Np shares corners with 2 Np (Np–F–Np 170°). That count leaves out Cs.", "The crystal lies 71 meV per atom above another structure of this formula, one built by analogy with a form of CsThF₅, in space group C2/c too but with its atoms arranged differently. That structure has a formation energy of −3.748 eV per atom and 18.3 Å³ per atom, and is listed with 14 atoms in its primitive cell. On its own mesh of k-points, that structure's gap is 2.2 eV in r²SCAN+U (a full calculation may find another magnetic order, and a gap that differs by about 1 eV).", "Occupations of the f shells' natural orbitals, out of 1 for each spin, with U = 1 eV on Np: Np, majority 1.00 × 3, 0.15, 0.13, 0.07, 0.00 and minority 0.11, 0.10, 0.06, 0.04, 0.03 × 2, 0.00. These 5f orbitals are found without spin–orbit coupling, which would mix them, so the real states are combinations of them.", "The electrons with a U may settle in several states, and this is the lowest that a search found in this cell.", "The band gap is direct, at Γ."]}, "run_times": {"relaxation_and_ground_state": ["The learned potential PET-OMat, first guess at the structure, which DFT may not use (14 atoms): 9 s on 4 vCPUs (Intel Xeon).", "r²SCAN+U single point, 10 runs (14 atoms): from 23 s (16 k-points, spin-polarised, light settings) to 2.0 min (30 k-points, spin-polarised) on 4 vCPUs (Intel Xeon), summing to 9.8 min.", "r²SCAN+U single point, 7 runs (spin-polarised): from 17 s (14 atoms, 30 k-points, light settings) to 74 s (14 atoms, 128 k-points) on 16 vCPUs (Intel Xeon), summing to 4.5 min.", "r²SCAN+U search for the lowest filling of the orbitals, 3 runs (14 atoms, 9 k-points, spin-polarised, light settings): 24 to 39 s each on 4 vCPUs (Intel Xeon), summing to 98 s.", "r²SCAN+U relaxation, 3 runs (14 atoms, spin-polarised): from 33 s (18 k-points, 3 steps) to 3.1 min (30 k-points, 14 steps) on 16 vCPUs (Intel Xeon), summing to 5.5 min.", "r²SCAN+U single point with band energies, 3 runs (14 atoms, spin-polarised): from 13 s (18 k-points, bands at 14 k-points) to 60 s (128 k-points, bands at 121 k-points) on 16 vCPUs, summing to 1.9 min.", "r²SCAN+U+SOC single point with band energies, 2 runs (14 atoms, 18 k-points): 82 s (bands at 14 k-points) and 10 min (with a search for the band edges over many further k-points) on 16 vCPUs (Intel Xeon).", "Together these used 7.0 vCPU-hours."]}}